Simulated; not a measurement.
{"fragment": "C2H5", "formula": "C2H5", "face": "Ir(211)", "about": "Part of a network of reactions for the thermal atomic layer deposition of Ir on itself. The slab was cut from the crystal at rev-vdW-DF2's lattice (a = 3.859 Å), and is 8.5 Å thick, with its lowest 50% of atoms held. It has (111) terraces three atoms wide, between (100) steps. In rev-vdW-DF2's tests of this slab with Cl, CO and an adatom, a finer k-mesh than the energies' moved an energy of adsorption by up to 0.008 eV (0.4%), a wider cell (where the site was the same) by 0.009 eV (0.5%), and more held layers by 0.02 eV (1.2%), where the percentages are of those energies' mean size.", "method": "Plane-wave PAW DFT. rev-vdW-DF2 made the structures and vibrations, from starts that learned potentials proposed, and r²SCAN+rVV10, optB88-vdW and RPBE are single points on those structures. optB88-vdW is close kin to rev-vdW-DF2, so their agreement shows little, and RPBE has no dispersion, so it binds large fragments too weakly. A star marks what is adsorbed. Each fragment is alone in its cell on a clean face, where a film that grows is crowded and rough. Energies are electronic, with no zero-point energy unless they say so. The slab is Ir72, with its lowest 36 atoms held, in a cell of 1.09 nm² by 25 Å, with a dipole correction. Its k-mesh is 2×2 shifted for structures and 3×3 shifted for energies, which are extrapolated from a Gaussian smearing of 0.2 eV. Each energy had a search for lower electronic states. rev-vdW-DF2's also tested for a magnet, and the other methods have spin only where it found one. Free molecules and solids were relaxed in rev-vdW-DF2 too, in cells and meshes of their own, and each method has one cutoff for them and the slab. Atoms count as bonded within 1.22 times the sum of their covalent radii plus 0.1 Å, and hollows of different stacking aren't told apart. Wavenumbers are with the slab held still, so by the reduced mass the stretch of a bond to one of its atoms is too low, by up to about half where that atom is much the lighter.", "search": "The learned potential PET-MAD relaxed 40 starts, which were made by docking it at random sites. It then tried 16 changes to the lowest. Another learned potential relaxed 96 more starts. DFT relaxed 5 of the proposed structures.", "known_errors": ["Against 9 binding energies of H, O and small molecules on Ru, Rh and Ir, derived from measurements, the mean absolute error was 0.33 eV (29% of the mean size) in rev-vdW-DF2, 0.49 (43%) in r²SCAN+rVV10, 0.33 (29%) in optB88-vdW and 0.29 (25%) in RPBE. In rev-vdW-DF2, all of them were too strong. RPBE's error is mostly that of NH₃ and two alkanes, which it binds too weakly or not at all. In rev-vdW-DF2, 7 differences between them of over 0.2 eV (0.61 on average) were 25% off, and 100% had the right sign. So rev-vdW-DF2 missed our pass mark (0.2 eV and 25%, with differences under 50% off and 85% right in sign). Trends between faces are barely tested. No measured case had a halogen, a precursor or a large ligand, or was on Mo or a compound.", "A random 75 early fragments were searched again, about three times as hard and from another seed. In rev-vdW-DF2 that found a state over 0.1 eV lower (3% of a mean formation energy) in 6 of them, by at most 0.8 eV. The larger ones among them had had about 50 to 65 starts on PET-MAD, where later ones have 112."], "first_starts_that_became_something_else_on_PET-MAD": {"C2H4* + H*": 3}, "formation_energy_eV": {"reaction": "2 CH4(g) → C2H5* + 1.5 H2(g)", "rev-vdW-DF2": 0.29, "r²SCAN+rVV10": 0.21, "optB88-vdW": 0.33, "RPBE": 1.05, "range": "0.84 eV, 179% of their mean size (0.12 eV without RPBE)", "signs": "agree"}, "in_rev-vdW-DF2": {"bonded": "C to 2 Ir; H to 1 Ir", "bonds_to_the_slab_Å": {"C1–Ir(s)": [2.1, 2.38], "H3–Ir(s)": [1.84]}, "own_bonds_Å": {"C1–H2": 1.1, "C1–H3": 1.21, "C1–C4": 1.52, "C4–H5": 1.1, "C4–H6": 1.1, "C4–H7": 1.1}, "bader_charge_e": -0.1, "bader_charges_e": {"C1": -0.21, "H2": 0.06, "H3": -0.03, "C4": 0.03, "H5": 0.01, "H6": 0.02, "H7": 0.02}, "work_function_eV": {"clean": 5.53, "with_it": 5.05}, "d_band_centre_of_the_bonded_atoms_when_clean_eV": -1.9, "largest_move_of_a_slab_atom_Å": 0.06, "wavenumbers_cm-1": "72 91 173 227 266 449 560 870 960 985 1092 1205 1352 1421 1423 1498 1910 2921 2927 2989 3014", "poses_and_their_eV_above_it_on_the_structures_mesh": [["C to 2 Ir; H to 1 Ir", 0.0], ["C to 2 Ir; H to 1 Ir", 0.04], ["C to 1 Ir; H to 1 Ir", 0.07], ["C to 1 Ir; H to 1 Ir", 0.09]], "structure_Å": "C1 0.00 0.00 1.79; H2 -0.77 -0.46 2.43; H3 0.78 -0.93 1.83; C4 0.72 1.17 2.45; H5 1.17 0.87 3.41; H6 1.51 1.57 1.80; H7 0.00 1.98 2.65; Ir(s) -1.09 0.46 0.05; Ir(s) 1.03 -1.23 0.03"}, "run_times": ["a search for a fragment's poses with the learned potential PET-MAD (79 atoms): 179 s on 16 vCPUs (AMD EPYC).", "relaxations with a learned potential, and not DFT (79 atoms): 16 s on one shared H100.", "rev-vdW-DF2 relaxation of a slab, 6 runs (72 to 79 atoms): 37 to 737 s each on 16 vCPUs (AMD EPYC, Intel Xeon).", "rev-vdW-DF2 single point on a slab, with a search for lower electronic states, 3 runs (72 to 79 atoms): 23 to 417 s each on 16 vCPUs (AMD EPYC).", "r²SCAN+rVV10 single point on a slab, with a search for lower electronic states, 2 runs (72 to 79 atoms): 120 to 209 s each on 16 vCPUs (AMD EPYC).", "optB88-vdW single point on a slab, with a search for lower electronic states, 2 runs (72 to 79 atoms): 48 to 65 s each on 16 vCPUs (AMD EPYC).", "RPBE single point on a slab, with a search for lower electronic states, 2 runs (72 to 79 atoms): 37 to 50 s each on 16 vCPUs (AMD EPYC).", "rev-vdW-DF2 force constants of an adsorbate by finite differences in the DFT code, 2 runs (79 atoms): 475 to 593 s each on 16 vCPUs (AMD EPYC, Intel Xeon)."]}